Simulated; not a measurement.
{"formula": "C20H28N8Na2NiO6", "space_group": "P-1", "property": "orbital make-up of the electronic states", "method": {"name": "r²SCAN+rVV10, with Löwdin's projections of the states", "program": "our DFT code", "known_error": "In our tests on 61 crystals, our DFT code and VASP agreed within 0.05 eV on a centre and 1 point on a share nine times in ten, but another choice of orbitals often changes a share by 10 to 60% of itself, and typically moves a centre by 0.1 eV, or by 0.3 for an early metal's d and 0.7 for a metal's p."}, "notes": ["Our DFT code projects the states on free atoms' orbitals, made orthogonal by Löwdin's method, and our own script averages over energy, so counts and shares are approximate.", "A shell's centre is the mean energy of the middle 80% of its filled states, over all its element's atoms, and its marks are the means around their 10% and 90% points. Its count includes its share of the bonds, so a formally empty shell has one too.", "What a shell has below the lowest energy that is counted, as in the 2s bands of N, O and F, is left out, so its count can be short.", "Energies are from the valence-band top, and states are counted down to −12 eV. A shell may have gaps between its marks, so its centre is a mean and needn't be a level. Weight in a distant band can pull a mark far out, and the centre too.", "The shares of the highest filled and the lowest empty state are means over any states that are degenerate with them. Those within 0.3 eV can differ, since a flatter band nearby can outweigh that state.", "The rest of the states lies in shells that aren't named, such as most elements' outer s, or in no orbital, as between the atoms. Most metals' empty p shells aren't projected on, so their neighbours' counts and shares take in part of that weight.", "The remaining notes are on the crystal's structure and ground state.", "Without a U, the gap in r²SCAN+rVV10 of a compound with moments on an open d shell can be several times too narrow.", "r²SCAN+rVV10 can choose the wrong magnetic order, or give one to a crystal that really has none."], "caution": "The crystal's structure or ground state is in some doubt; see the notes after the results.", "structure": {"cell": {"a": 7.53, "b": 9.222, "c": 9.886, "alpha": 66.7, "beta": 90.07, "gamma": 89.5}, "sites": [["Na", "2i", 0.0236, 0.3718, 0.913], ["Ni", "1a", 0, 0, 0], ["C", "2i", 0.1442, 0.7966, 0.3256], ["C", "2i", 0.1523, 0.6018, 0.5583], ["C", "2i", 0.1572, 0.2735, 0.2235], ["C", "2i", 0.2277, 0.0879, 0.4711], ["C", "2i", 0.2831, 0.8777, 0.8702], ["C", "2i", 0.3097, 0.3672, 0.3912], ["C", "2i", 0.3395, 0.1418, 0.8783], ["C", "2i", 0.3495, 0.7545, 0.818], ["C", "2i", 0.3804, 0.0156, 0.8369], ["C", "2i", 0.4645, 0.2789, 0.8299], ["O", "2i", 0.1381, 0.8447, 0.9421], ["O", "2i", 0.1508, 0.4043, 0.1187], ["O", "2i", 0.2047, 0.1511, 0.951], ["N", "2i", 0.0892, 0.8846, 0.2118], ["N", "2i", 0.1047, 0.4996, 0.6663], ["N", "2i", 0.2251, 0.7123, 0.4467], ["N", "2i", 0.2276, 0.2451, 0.3555], ["H", "2i", 0.1035, 0.1676, 0.2136], ["H", "2i", 0.1594, 0.0886, 0.5685], ["H", "2i", 0.1627, 0.007, 0.4319], ["H", "2i", 0.2471, 0.3714, 0.4891], ["H", "2i", 0.2596, 0.7495, 0.7328], ["H", "2i", 0.2922, 0.4802, 0.2991], ["H", "2i", 0.3462, 0.6382, 0.9088], ["H", "2i", 0.3639, 0.047, 0.5041], ["H", "2i", 0.4447, 0.3489, 0.7123], ["H", "2i", 0.4514, 0.341, 0.4138], ["H", "2i", 0.4374, 0.3541, 0.8893], ["H", "2i", 0.3976, 0.7616, 0.1536], ["H", "2i", 0.4833, 0.7782, 0.7737], ["H", "2i", 0.5033, 0.0252, 0.7771]], "relaxed_in": "r²SCAN+rVV10", "starting_structure": "a measured one from the Crystallography Open Database"}, "values": {"filled_shells": {"Ni 3d": {"electrons_per_atom": 8.2, "centre_eV": -1.57, "lower_mark_eV": -4.8, "upper_mark_eV": -0.4}, "C 2p": {"electrons_per_atom": 2.6, "centre_eV": -5.67, "lower_mark_eV": -8.5, "upper_mark_eV": -2.6}, "O 2p": {"electrons_per_atom": 4.7, "centre_eV": -4.33, "lower_mark_eV": -8.1, "upper_mark_eV": -1.3}, "N 2p": {"electrons_per_atom": 3.3, "centre_eV": -4.17, "lower_mark_eV": -7.4, "upper_mark_eV": -1.4}, "H 1s": {"electrons_per_atom": 0.6, "centre_eV": -5.86, "lower_mark_eV": -9.2, "upper_mark_eV": -3.5}}, "shares_within_0.3_eV_of_the_valence_band_top_percent": {"Ni 3d": 40, "O 2p": 37, "C 2p": 18, "N 2p": 1, "H 1s": 1, "the rest": 2}, "shares_within_0.3_eV_of_the_conduction_band_bottom_percent": {"C 2p": 48, "O 2p": 21, "Ni 3d": 18, "H 1s": 7, "N 2p": 1, "the rest": 5}, "shares_of_the_highest_filled_state_percent": {"O 2p": 50, "Ni 3d": 34, "C 2p": 12, "H 1s": 1, "the rest": 3}, "shares_of_the_lowest_empty_state_percent": {"C 2p": 54, "O 2p": 24, "Ni 3d": 11, "H 1s": 6, "N 2p": 1, "the rest": 4}, "other_spins_edge_below_the_valence_band_top_eV": 0.21, "other_spins_edge_above_the_conduction_band_bottom_eV": 0.02, "top_and_bottom_have_opposite_spins": true}, "ground_state": {"method": "r²SCAN+rVV10", "program": "our DFT code", "energy_above_hull_meV_per_atom": 192, "magnetic_order": "ferromagnetic", "kind_of_order_is_decided_in_this_method": false}, "notes_on_the_results": {"notes": ["The remaining notes are on the crystal's structure and ground state.", "Its volume ends 7% smaller than in the measured structure from which it began. The calculation leaves out thermal and zero-point expansion.", "The magnetic order is undecided, since the lowest states are too close to rank with confidence. The spins lie 7.5 Å or more apart and hardly couple, so they would be paramagnetic at all but the lowest temperatures."]}, "run_times": {"this_property": ["Our DFT code, r²SCAN+rVV10 single point with density of states (65 atoms, 36 k-points, 336-point k-mesh for the density of states, spin-polarised): 5.3 min on 16 vCPUs (AMD EPYC)."]}}